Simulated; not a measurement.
{"material": "amorphous Ta₀.₈Mg₀.₂O₂.₂ on SiGe₃", "family": "amorphous insulators on silicon, germanium and other cubic channels", "design": {"channel": "SiGe3", "host": "Ta", "guest": "Mg", "share": 0.2, "nitrogen": 0}, "what": "one periodic stack of amorphous Ta₀.₈Mg₀.₂O₂.₂ and SiGe₃(001), with two interfaces", "formula": "Mg8Ta32Ge64O104Si24", "method": "A stack is periodic, with two abrupt interfaces on SiGe₃(001), and has no native oxide, interlayer, hydrogen or fixed charge. The insulator has just enough extra anions to take the electrons of the faces' cut bonds. The channel is an unstrained, ordered cell of eight atoms, and not a random alloy. The insulator was melted and quenched between the faces by the learned potential PET-MAD, with every mass set to 25 u, under restraints that keep the channel whole, its back bonds free of anions, the anions apart and the film unpolarised. Then r²SCAN relaxed it for up to about eight steps at one k-point, with the channel's inner planes held, and lined up the two sides by the potentials at their atoms. The insulator's edges are medians over 6 cells of the glass alone, which PET-MAD quenched and r²SCAN relaxed. They are from PBE0 with 1/ε∞ of exact exchange, in one snapshot of PET-MAD's zero-point and 300 K vibrations. The channel's edges are HSE06's at r²SCAN's lattice, with the valence edge raised as spin–orbit coupling raises r²SCAN's. The code is our DFT code, but for the channel's lattice and spin–orbit shift and the glass's ε∞, which are VASP's.", "check_against_measurements": {"summary": "This method failed its check, against internal photoemission from one group on 12 channels and photoemission from seven groups on silicon. Between channels, a change in the insulator's conduction edge over the channel's valence edge was 0.68 eV off (root mean square), where 0.5 was allowed and predicting no change gives 0.70. A change of insulator was 0.69 eV off for electrons, against 0.64, and 0.87 for holes, against 0.92. Without silica, both were about twice as far off as predicting no change. Against internal photoemission, the conduction edges of insulators other than silica lay 0.5 eV too low on silicon, on average, and 0.5 eV too high on germanium. Barriers for holes were 0.7 eV too high on average, and Al₂O₃'s and HfO₂'s on silicon 0.9 to 2.3 eV too high. Nine of the alloy channels weren't compared, SiGe among them. The channel's gap, which the barrier for electrons subtracts, is unchecked, as are the density, the permittivity and the bonds.", "properties": {}}, "caveats": ["The potential feels no long-range field, and it sets where the ions near the interface end up, and so the interface's dipole. Melting eight pairs again in r²SCAN moved their mean barriers by up to 0.7 eV, and the standard errors leave that out.", "A stack has a gap if r²SCAN gives it over 0.3 eV at its one k-point. The others are averaged in, and the mean is unsound if they are the majority.", "By our own rule, a cell is partly crystallised if its cations' strongest Bragg peak is over half a perfect crystal's. Glassy ones have 0.15 to 0.4 of it, and some lie between.", "The hybrid's gaps of these glasses can miss those of real films by about 2 eV either way. Silica's is 9.9 eV against a measured 8.9 (Afanas'ev and Stesmans, 2000)."], "this_stack": {"electron_barrier_ev": 1.662, "hole_barrier_ev": 3.432, "r2scan_gap_at_one_k_point_ev": 1.263}, "mean_of_all_stacks": {"electron_barrier_ev": 1.416, "hole_barrier_ev": 3.678, "percent_with_a_gap": 90.0}, "partly_crystallised": false, "strongest_bragg_peak_of_the_cations": 0.208, "mean_atom_of_the_channel_faces": {"bonds_to_insulator_anions": 2.062, "bonds_to_insulator_cations": 0.0, "bonds_along_the_face": 0.0, "share_with_under_four_bonds": 0.0}, "largest_force_left_ev_angstrom": 0.284, "quench_ps": 13.8, "structure_from_learned_potential": {"lattice_angstrom": [[11.229, 0.0, 0.0], [0.0, 11.229, 0.0], [0.0, 0.0, 33.496]], "sites_fractional": [["Ge", 0.9698, 0.9781, 0.42], ["Ge", 0.2665, 0.2668, 0.4142], ["Ge", 0.9725, 0.468, 0.4151], ["Ge", 0.2567, 0.7683, 0.416], ["Ge", 0.4785, 0.9744, 0.4228], ["Ge", 0.7449, 0.2743, 0.4215], ["Ge", 0.4843, 0.4692, 0.4193], ["Ge", 0.7633, 0.7659, 0.4139], ["Ge", 0.376, 0.1178, 0.3775], ["Ge", 0.3701, 0.6174, 0.3791], ["Ge", 0.8583, 0.1254, 0.3806], ["Ge", 0.8717, 0.6201, 0.375], ["Si", 0.1237, 0.3735, 0.3745], ["Si", 0.1191, 0.8824, 0.3764], ["Si", 0.6248, 0.3785, 0.3738], ["Si", 0.6219, 0.8798, 0.3769], ["Si", 0.2474, 0.9993, 0.3358], ["Si", 0.2464, 0.4987, 0.3355], ["Si", 0.7451, 0.0004, 0.3362], ["Si", 0.7467, 0.5001, 0.3341], ["Ge", 0.9954, 0.2437, 0.3369], ["Ge", 0.0018, 0.7495, 0.3357], ["Ge", 0.5009, 0.2471, 0.3357], ["Ge", 0.4986, 0.7479, 0.3373], ["Ge", 0.1264, 0.1236, 0.2933], ["Ge", 0.3736, 0.3764, 0.2933], ["Ge", 0.1264, 0.6236, 0.2933], ["Ge", 0.3736, 0.8764, 0.2933], ["Ge", 0.6264, 0.1236, 0.2933], ["Ge", 0.8736, 0.3764, 0.2933], ["Ge", 0.6264, 0.6236, 0.2933], ["Ge", 0.8736, 0.8764, 0.2933], ["Ge", 0.0014, 0.9986, 0.2505], ["Ge", 0.2486, 0.2514, 0.2505], ["Ge", 0.0014, 0.4986, 0.2505], ["Ge", 0.2486, 0.7514, 0.2505], ["Ge", 0.5014, 0.9986, 0.2505], ["Ge", 0.7486, 0.2514, 0.2505], ["Ge", 0.5014, 0.4986, 0.2505], ["Ge", 0.7486, 0.7514, 0.2505], ["Ge", 0.3736, 0.1236, 0.2086], ["Ge", 0.3736, 0.6236, 0.2086], ["Ge", 0.8736, 0.1236, 0.2086], ["Ge", 0.8736, 0.6236, 0.2086], ["Si", 0.1264, 0.3764, 0.2086], ["Si", 0.1264, 0.8764, 0.2086], ["Si", 0.6264, 0.3764, 0.2086], ["Si", 0.6264, 0.8764, 0.2086], ["Si", 0.2486, 0.9986, 0.1676], ["Si", 0.2486, 0.4986, 0.1676], ["Si", 0.7486, 0.9986, 0.1676], ["Si", 0.7486, 0.4986, 0.1676], ["Ge", 0.0014, 0.2514, 0.1676], ["Ge", 0.0014, 0.7514, 0.1676], ["Ge", 0.5014, 0.2514, 0.1676], ["Ge", 0.5014, 0.7514, 0.1676], ["Ge", 0.1264, 0.1236, 0.1257], ["Ge", 0.3736, 0.3764, 0.1257], ["Ge", 0.1264, 0.6236, 0.1257], ["Ge", 0.3736, 0.8764, 0.1257], ["Ge", 0.6264, 0.1236, 0.1257], ["Ge", 0.8736, 0.3764, 0.1257], ["Ge", 0.6264, 0.6236, 0.1257], ["Ge", 0.8736, 0.8764, 0.1257], ["Ge", 0.0122, 0.9984, 0.0819], ["Ge", 0.2475, 0.2513, 0.0828], ["Ge", 0.0052, 0.4986, 0.0811], ["Ge", 0.2525, 0.7463, 0.0822], ["Ge", 0.5047, 0.0008, 0.0833], ["Ge", 0.7513, 0.2518, 0.0807], ["Ge", 0.5116, 0.4963, 0.0813], ["Ge", 0.7524, 0.7449, 0.0827], ["Ge", 0.3775, 0.1284, 0.0427], ["Ge", 0.3833, 0.6242, 0.0404], ["Ge", 0.8938, 0.1337, 0.0406], ["Ge", 0.8673, 0.611, 0.0385], ["Si", 0.1428, 0.3855, 0.0394], ["Si", 0.1413, 0.8767, 0.0393], ["Si", 0.6476, 0.3894, 0.0361], ["Si", 0.6421, 0.8855, 0.044], ["Si", 0.2875, 0.9845, 0.0001], ["Si", 0.2923, 0.4787, 0.9975], ["Si", 0.7967, 0.9789, 0.0056], ["Si", 0.7955, 0.487, 0.9783], ["Ge", 0.0038, 0.2836, 0.9956], ["Ge", 0.9875, 0.7627, 0.0035], ["Ge", 0.4942, 0.2693, 0.0028], ["Ge", 0.4965, 0.7805, 0.0045], ["O", 0.0584, 0.2325, 0.9496], ["Ta", 0.6111, 0.6323, 0.4996], ["Ta", 0.5229, 0.0629, 0.7347], ["Ta", 0.4101, 0.9055, 0.5137], ["O", 0.9573, 0.8626, 0.8104], ["O", 0.8033, 0.8705, 0.7458], ["O", 0.7491, 0.4078, 0.7603], ["Ta", 0.3489, 0.8379, 0.7512], ["Ta", 0.2817, 0.4015, 0.543], ["O", 0.0807, 0.4548, 0.6623], ["O", 0.3541, 0.949, 0.8029], ["O", 0.1135, 0.2361, 0.869], ["O", 0.8961, 0.5032, 0.5859], ["O", 0.1962, 0.1926, 0.4532], ["Ta", 0.6811, 0.7277, 0.9211], ["Ta", 0.1619, 0.8409, 0.6593], ["Mg", 0.8978, 0.9266, 0.6113], ["O", 0.237, 0.0297, 0.9568], ["O", 0.7414, 0.0612, 0.9709], ["Mg", 0.5105, 0.2631, 0.658], ["O", 0.5693, 0.0584, 0.7874], ["O", 0.521, 0.0937, 0.6366], ["Ta", 0.1762, 0.0601, 0.7349], ["O", 0.4575, 0.9788, 0.5574], ["O", 0.5514, 0.531, 0.543], ["O", 0.5149, 0.8717, 0.7389], ["O", 0.0633, 0.9011, 0.6225], ["O", 0.1101, 0.68, 0.78], ["Ta", 0.8346, 0.0131, 0.7212], ["Ta", 0.6899, 0.0799, 0.6398], ["O", 0.8961, 0.2634, 0.6984], ["Ta", 0.4744, 0.9863, 0.8347], ["O", 0.3727, 0.8585, 0.4354], ["Ta", 0.8643, 0.2943, 0.7536], ["O", 0.8165, 0.768, 0.8857], ["O", 0.7552, 0.6347, 0.5276], ["Ta", 0.7233, 0.3375, 0.8992], ["O", 0.2383, 0.5511, 0.9601], ["O", 0.5122, 0.213, 0.7136], ["O", 0.8827, 0.7684, 0.5889], ["O", 0.3771, 0.3622, 0.435], ["O", 0.0458, 0.7988, 0.7], ["O", 0.1754, 0.8942, 0.7594], ["O", 0.1618, 0.2288, 0.7208], ["Ta", 0.3292, 0.9319, 0.9141], ["O", 0.7061, 0.4757, 0.8653], ["O", 0.8701, 0.5258, 0.8126], ["Ta", 0.1108, 0.2071, 0.5852], ["O", 0.8697, 0.3667, 0.4357], ["O", 0.6224, 0.6353, 0.7979], ["O", 0.7385, 0.9969, 0.5974], ["O", 0.7747, 0.6058, 0.9497], ["O", 0.0808, 0.5967, 0.5536], ["Ta", 0.0133, 0.8062, 0.757], ["Mg", 0.1016, 0.5231, 0.6095], ["O", 0.4007, 0.8389, 0.8691], ["O", 0.5786, 0.6716, 0.8821], ["O", 0.7144, 0.2437, 0.6313], ["O", 0.5715, 0.847, 0.8238], ["O", 0.2959, 0.7801, 0.7036], ["Mg", 0.3809, 0.0246, 0.6081], ["O", 0.4041, 0.9046, 0.9818], ["O", 0.6776, 0.4807, 0.615], ["O", 0.9698, 0.2658, 0.7959], ["Ta", 0.9541, 0.8463, 0.867], ["O", 0.88, 0.3304, 0.8871], ["O", 0.5493, 0.3235, 0.8891], ["O", 0.4216, 0.3301, 0.5318], ["O", 0.1778, 0.2565, 0.5276], ["O", 0.8507, 0.0134, 0.6645], ["O", 0.3523, 0.0289, 0.7329], ["Ta", 0.1608, 0.657, 0.9219], ["O", 0.2947, 0.6454, 0.8712], ["O", 0.3267, 0.3784, 0.8851], ["O", 0.1237, 0.5055, 0.8931], ["O", 0.2614, 0.7874, 0.9328], ["O", 0.7124, 0.3363, 0.5459], ["O", 0.1713, 0.3724, 0.5885], ["Ta", 0.0001, 0.5462, 0.779], ["O", 0.9815, 0.9835, 0.8935], ["O", 0.8697, 0.8641, 0.4352], ["O", 0.9273, 0.42, 0.9751], ["O", 0.2904, 0.3385, 0.8135], ["Mg", 0.1047, 0.0987, 0.9125], ["O", 0.2485, 0.1288, 0.597], ["O", 0.5624, 0.7153, 0.9625], ["O", 0.9121, 0.6673, 0.751], ["O", 0.6862, 0.6899, 0.4517], ["O", 0.2608, 0.991, 0.5032], ["O", 0.2379, 0.5027, 0.5014], ["O", 0.3855, 0.3752, 0.9839], ["Ta", 0.4541, 0.6926, 0.8414], ["O", 0.5322, 0.1743, 0.9614], ["Ta", 0.1105, 0.624, 0.4959], ["Ta", 0.1409, 0.103, 0.499], ["Ta", 0.1335, 0.262, 0.816], ["Mg", 0.6503, 0.8027, 0.7732], ["O", 0.9709, 0.7162, 0.5055], ["Ta", 0.6228, 0.0663, 0.9304], ["Ta", 0.7959, 0.3582, 0.5908], ["O", 0.1847, 0.6801, 0.6267], ["O", 0.3124, 0.7789, 0.5449], ["Ta", 0.5233, 0.5122, 0.599], ["O", 0.5495, 0.4975, 0.4675], ["O", 0.113, 0.457, 0.8153], ["O", 0.3319, 0.5408, 0.5765], ["O", 0.1748, 0.1221, 0.7912], ["O", 0.788, 0.1432, 0.7549], ["O", 0.4773, 0.0225, 0.8992], ["O", 0.0746, 0.741, 0.8785], ["Ta", 0.4544, 0.3221, 0.8445], ["O", 0.5017, 0.998, 0.4742], ["O", 0.0336, 0.5257, 0.4597], ["Ta", 0.0564, 0.3118, 0.685], ["O", 0.7069, 0.1583, 0.8951], ["O", 0.5825, 0.3641, 0.8092], ["O", 0.4542, 0.3836, 0.6238], ["O", 0.3171, 0.8647, 0.6244], ["O", 0.0723, 0.2103, 0.643], ["O", 0.932, 0.2639, 0.585], ["O", 0.8806, 0.8741, 0.9867], ["O", 0.0537, 0.0838, 0.5476], ["Ta", 0.2535, 0.4869, 0.8528], ["Ta", 0.6958, 0.4928, 0.81], ["O", 0.5184, 0.7655, 0.5073], ["O", 0.183, 0.999, 0.6828], ["O", 0.6597, 0.0272, 0.6995], ["O", 0.4251, 0.5196, 0.8337], ["O", 0.4416, 0.1595, 0.8385], ["O", 0.9988, 0.0149, 0.7368], ["O", 0.3837, 0.7169, 0.7891], ["O", 0.0397, 0.7013, 0.9573], ["O", 0.1955, 0.7301, 0.4631], ["Mg", 0.5806, 0.3357, 0.5056], ["Ta", 0.3245, 0.7143, 0.5961], ["O", 0.715, 0.3886, 0.952], ["Ta", 0.9042, 0.6497, 0.5549], ["O", 0.6538, 0.2485, 0.4611], ["O", 0.229, 0.0044, 0.8814], ["O", 0.9964, 0.4235, 0.74], ["Mg", 0.035, 0.3559, 0.9082], ["O", 0.4783, 0.6686, 0.6168], ["O", 0.6587, 0.8963, 0.9244], ["O", 0.0239, 0.0296, 0.4663]]}, "structure_after_r2scan": {"lattice_angstrom": [[11.229, 0.0, 0.0], [0.0, 11.229, 0.0], [0.0, 0.0, 33.496]], "sites_fractional": [["Ge", 0.9708, 0.9758, 0.4209], ["Ge", 0.266, 0.265, 0.4145], ["Ge", 0.9712, 0.4661, 0.4151], ["Ge", 0.2612, 0.7675, 0.4151], ["Ge", 0.4823, 0.9727, 0.4223], ["Ge", 0.7472, 0.2719, 0.42], ["Ge", 0.4833, 0.4649, 0.4174], ["Ge", 0.765, 0.7667, 0.4137], ["Ge", 0.3762, 0.1167, 0.3782], ["Ge", 0.3711, 0.6163, 0.3789], ["Ge", 0.8619, 0.123, 0.3811], ["Ge", 0.8724, 0.6196, 0.3757], ["Si", 0.1235, 0.3726, 0.3753], ["Si", 0.1212, 0.8819, 0.3774], ["Si", 0.627, 0.3765, 0.3733], ["Si", 0.6249, 0.8797, 0.3766], ["Si", 0.2478, 0.9993, 0.3356], ["Si", 0.246, 0.4978, 0.3353], ["Si", 0.7469, 0.0011, 0.3356], ["Si", 0.7472, 0.5007, 0.3337], ["Ge", 0.996, 0.2435, 0.3367], ["Ge", 0.0025, 0.7497, 0.3358], ["Ge", 0.5006, 0.2465, 0.3353], ["Ge", 0.4996, 0.7482, 0.3368], ["Ge", 0.1264, 0.1236, 0.2933], ["Ge", 0.3736, 0.3764, 0.2933], ["Ge", 0.1264, 0.6236, 0.2933], ["Ge", 0.3736, 0.8764, 0.2933], ["Ge", 0.6264, 0.1236, 0.2933], ["Ge", 0.8736, 0.3764, 0.2933], ["Ge", 0.6264, 0.6236, 0.2933], ["Ge", 0.8736, 0.8764, 0.2933], ["Ge", 0.0014, 0.9986, 0.2505], ["Ge", 0.2486, 0.2514, 0.2505], ["Ge", 0.0014, 0.4986, 0.2505], ["Ge", 0.2486, 0.7514, 0.2505], ["Ge", 0.5014, 0.9986, 0.2505], ["Ge", 0.7486, 0.2514, 0.2505], ["Ge", 0.5014, 0.4986, 0.2505], ["Ge", 0.7486, 0.7514, 0.2505], ["Ge", 0.3736, 0.1236, 0.2086], ["Ge", 0.3736, 0.6236, 0.2086], ["Ge", 0.8736, 0.1236, 0.2086], ["Ge", 0.8736, 0.6236, 0.2086], ["Si", 0.1264, 0.3764, 0.2086], ["Si", 0.1264, 0.8764, 0.2086], ["Si", 0.6264, 0.3764, 0.2086], ["Si", 0.6264, 0.8764, 0.2086], ["Si", 0.2486, 0.9986, 0.1676], ["Si", 0.2486, 0.4986, 0.1676], ["Si", 0.7486, 0.9986, 0.1676], ["Si", 0.7486, 0.4986, 0.1676], ["Ge", 0.0014, 0.2514, 0.1676], ["Ge", 0.0014, 0.7514, 0.1676], ["Ge", 0.5014, 0.2514, 0.1676], ["Ge", 0.5014, 0.7514, 0.1676], ["Ge", 0.1264, 0.1236, 0.1257], ["Ge", 0.3736, 0.3764, 0.1257], ["Ge", 0.1264, 0.6236, 0.1257], ["Ge", 0.3736, 0.8764, 0.1257], ["Ge", 0.6264, 0.1236, 0.1257], ["Ge", 0.8736, 0.3764, 0.1257], ["Ge", 0.6264, 0.6236, 0.1257], ["Ge", 0.8736, 0.8764, 0.1257], ["Ge", 0.0073, 0.0019, 0.0821], ["Ge", 0.2429, 0.2539, 0.0831], ["Ge", 0.0001, 0.5017, 0.081], ["Ge", 0.2481, 0.748, 0.0831], ["Ge", 0.5034, 0.0009, 0.0841], ["Ge", 0.7472, 0.2545, 0.081], ["Ge", 0.5075, 0.4978, 0.0813], ["Ge", 0.7518, 0.7449, 0.0835], ["Ge", 0.3719, 0.1265, 0.0444], ["Ge", 0.3723, 0.6205, 0.0412], ["Ge", 0.881, 0.1311, 0.0403], ["Ge", 0.8589, 0.6107, 0.0375], ["Si", 0.1306, 0.3824, 0.0383], ["Si", 0.1339, 0.8766, 0.0401], ["Si", 0.638, 0.3868, 0.035], ["Si", 0.6358, 0.8801, 0.0446], ["Si", 0.2853, 0.9794, 0.0035], ["Si", 0.2787, 0.4776, 0.9974], ["Si", 0.7822, 0.9777, 0.0052], ["Si", 0.7708, 0.4795, 0.9802], ["Ge", 0.9873, 0.2787, 0.9954], ["Ge", 0.9772, 0.7653, 0.0059], ["Ge", 0.4812, 0.2671, 0.0034], ["Ge", 0.4894, 0.7719, 0.0072], ["O", 0.0313, 0.2268, 0.9477], ["Ta", 0.6106, 0.6244, 0.4974], ["Ta", 0.4841, 0.0597, 0.7299], ["Ta", 0.4079, 0.8942, 0.5101], ["O", 0.9248, 0.8442, 0.8074], ["O", 0.7572, 0.8637, 0.7426], ["O", 0.7173, 0.3982, 0.7609], ["Ta", 0.3176, 0.833, 0.7502], ["Ta", 0.284, 0.3966, 0.5419], ["O", 0.0515, 0.4394, 0.6599], ["O", 0.3195, 0.9478, 0.8028], ["O", 0.0775, 0.2366, 0.8668], ["O", 0.8988, 0.5063, 0.5856], ["O", 0.199, 0.1929, 0.4552], ["Ta", 0.6543, 0.7173, 0.9208], ["Ta", 0.1418, 0.8259, 0.6565], ["Mg", 0.872, 0.9156, 0.611], ["O", 0.2389, 0.0304, 0.9607], ["O", 0.721, 0.0538, 0.9698], ["Mg", 0.4062, 0.2326, 0.6473], ["O", 0.5247, 0.0671, 0.783], ["O", 0.5058, 0.0917, 0.6304], ["Ta", 0.1397, 0.0476, 0.7331], ["O", 0.4465, 0.9658, 0.5552], ["O", 0.5502, 0.5318, 0.5425], ["O", 0.4832, 0.8724, 0.7362], ["O", 0.0379, 0.8843, 0.6213], ["O", 0.0795, 0.6687, 0.7775], ["Ta", 0.7976, 0.0052, 0.7201], ["Ta", 0.6732, 0.0851, 0.6357], ["O", 0.8657, 0.2441, 0.6984], ["Ta", 0.4427, 0.9858, 0.8328], ["O", 0.3789, 0.8541, 0.4358], ["Ta", 0.8315, 0.2837, 0.7533], ["O", 0.7878, 0.757, 0.8843], ["O", 0.761, 0.6114, 0.5223], ["Ta", 0.6933, 0.3301, 0.8989], ["O", 0.2242, 0.5488, 0.9595], ["O", 0.4397, 0.1972, 0.705], ["O", 0.8616, 0.766, 0.5834], ["O", 0.3787, 0.3586, 0.4352], ["O", 0.0267, 0.7805, 0.6976], ["O", 0.1452, 0.8827, 0.7589], ["O", 0.1288, 0.217, 0.7196], ["Ta", 0.297, 0.9363, 0.9148], ["O", 0.6793, 0.4707, 0.8646], ["O", 0.8401, 0.529, 0.811], ["Ta", 0.1145, 0.2085, 0.5874], ["O", 0.8682, 0.3664, 0.4365], ["O", 0.591, 0.6323, 0.7985], ["O", 0.7195, 0.993, 0.5952], ["O", 0.7504, 0.5983, 0.9507], ["O", 0.079, 0.5923, 0.5518], ["Ta", 0.9849, 0.7954, 0.7533], ["Mg", 0.0796, 0.5138, 0.6073], ["O", 0.3657, 0.8397, 0.8674], ["O", 0.5447, 0.6682, 0.8817], ["O", 0.7309, 0.2364, 0.623], ["O", 0.544, 0.8516, 0.8225], ["O", 0.2695, 0.7689, 0.7031], ["Mg", 0.3673, 0.012, 0.6045], ["O", 0.3968, 0.8945, 0.9869], ["O", 0.6766, 0.4732, 0.6109], ["O", 0.9332, 0.2661, 0.7968], ["Ta", 0.922, 0.8366, 0.8641], ["O", 0.8501, 0.323, 0.8872], ["O", 0.5172, 0.3277, 0.8892], ["O", 0.4266, 0.3283, 0.5318], ["O", 0.1856, 0.25, 0.5298], ["O", 0.8208, 0.0002, 0.6636], ["O", 0.3129, 0.0161, 0.733], ["Ta", 0.1406, 0.6567, 0.9228], ["O", 0.2645, 0.6431, 0.8725], ["O", 0.2917, 0.3761, 0.8846], ["O", 0.0932, 0.5061, 0.8935], ["O", 0.2394, 0.7893, 0.9346], ["O", 0.7205, 0.3375, 0.5406], ["O", 0.1741, 0.373, 0.5891], ["Ta", 0.9674, 0.538, 0.7757], ["O", 0.9357, 0.9811, 0.8872], ["O", 0.871, 0.8625, 0.4366], ["O", 0.9034, 0.411, 0.9756], ["O", 0.2579, 0.3327, 0.8134], ["Mg", 0.052, 0.1008, 0.9055], ["O", 0.2639, 0.1543, 0.6101], ["O", 0.5414, 0.7037, 0.9633], ["O", 0.8828, 0.6585, 0.7464], ["O", 0.6833, 0.6945, 0.4515], ["O", 0.2585, 0.9821, 0.4994], ["O", 0.2396, 0.4966, 0.5005], ["O", 0.3739, 0.3749, 0.9848], ["Ta", 0.4202, 0.693, 0.8424], ["O", 0.5129, 0.1695, 0.9615], ["Ta", 0.1149, 0.6224, 0.4947], ["Ta", 0.1435, 0.098, 0.4989], ["Ta", 0.1004, 0.2582, 0.8139], ["Mg", 0.6121, 0.7965, 0.7715], ["O", 0.9768, 0.7194, 0.5041], ["Ta", 0.597, 0.0575, 0.9307], ["Ta", 0.7992, 0.3587, 0.5861], ["O", 0.1738, 0.6676, 0.6255], ["O", 0.3025, 0.7699, 0.5434], ["Ta", 0.5194, 0.508, 0.5981], ["O", 0.5518, 0.4915, 0.4658], ["O", 0.0809, 0.4529, 0.8135], ["O", 0.3315, 0.5371, 0.5749], ["O", 0.1325, 0.1149, 0.7898], ["O", 0.7617, 0.1311, 0.7575], ["O", 0.45, 0.0155, 0.8992], ["O", 0.0478, 0.7443, 0.881], ["Ta", 0.4219, 0.3213, 0.8447], ["O", 0.5031, 0.9941, 0.4744], ["O", 0.0351, 0.5242, 0.4597], ["Ta", 0.0238, 0.2986, 0.6835], ["O", 0.6735, 0.152, 0.894], ["O", 0.5479, 0.3654, 0.8093], ["O", 0.4479, 0.381, 0.6224], ["O", 0.2973, 0.8577, 0.6233], ["O", 0.0478, 0.1944, 0.6422], ["O", 0.9464, 0.2742, 0.5799], ["O", 0.874, 0.8782, 0.9875], ["O", 0.0783, 0.0757, 0.5525], ["Ta", 0.219, 0.4842, 0.8522], ["Ta", 0.6664, 0.4905, 0.8096], ["O", 0.5144, 0.7561, 0.5068], ["O", 0.1504, 0.9855, 0.6817], ["O", 0.6317, 0.0444, 0.6975], ["O", 0.386, 0.5191, 0.8327], ["O", 0.412, 0.1583, 0.8402], ["O", 0.9651, 0.992, 0.7357], ["O", 0.358, 0.7163, 0.7889], ["O", 0.024, 0.6978, 0.9597], ["O", 0.2027, 0.727, 0.4624], ["Mg", 0.5825, 0.3294, 0.5024], ["Ta", 0.3148, 0.7047, 0.5944], ["O", 0.6909, 0.3823, 0.951], ["Ta", 0.9018, 0.6486, 0.5507], ["O", 0.6533, 0.2408, 0.4588], ["O", 0.188, 0.0049, 0.8845], ["O", 0.9649, 0.411, 0.7377], ["Mg", 0.0026, 0.3589, 0.9093], ["O", 0.4695, 0.664, 0.6163], ["O", 0.6332, 0.8852, 0.9256], ["O", 0.0194, 0.0313, 0.4683]]}, "definitions": "The barrier for holes is the channel's valence edge less the insulator's, and that for electrons is the insulator's conduction edge less the channel's. By our own rule, the glass's valence edge passes over one filled level for every 20 anions, which in oxides usually puts it 0.2 to 0.7 eV under the highest, and with nitrogen can put it further. Its conduction edge passes over up to as many empty levels that are spread over fewer than ten atoms.", "run_times": ["r²SCAN and HSE06 on the channel's crystal in our DFT code (8 atoms): 227 s on 16 vCPUs (AMD EPYC).", "melt, quench and vibrations of the glass with PET-MAD, 6 runs (96 atoms): 1,979 to 2,067 s each on 4 vCPUs (AMD EPYC).", "r²SCAN relaxation of the glass in our DFT code, 6 runs (96 atoms): 147 to 316 s each on 16 vCPUs (AMD EPYC).", "levels of the glass in our DFT code, once with HSE06 and twice with dielectric-dependent PBE0, 6 runs (96 atoms): 260 to 437 s each on 16 vCPUs (AMD EPYC, Intel Xeon).", "melt and quench of the insulator on the channel with PET-MAD, 10 runs (232 atoms): 490 to 1,484 s each on 16 vCPUs (AMD EPYC, Intel Xeon).", "r²SCAN relaxation of the stack in our DFT code, 10 runs (232 atoms): 252 to 480 s each on 16 vCPUs (AMD EPYC, Intel Xeon)."]}